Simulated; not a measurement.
{"formula": "BaMo2O3(PO4)(P2O7)", "space_group": "Cc", "property": "piezoelectric response", "method": {"name": "r²SCAN+U (U = 2.7 eV on Mo), from the Berry phases and stresses of strained cells, the Born charges and the vibrations at Γ, at 0 K, with those charges from Berry phases, and with the electronic permittivity in HSE06, in its magnetic order", "program": "dft", "known_error": "In our tests of r²SCAN on three crystals like wurtzite, d₃₃ was 2 to 20% from the measured one, and a soft crystal's coefficients, or those whose electrons' and atoms' parts largely cancel, can be much further off; none of those tests was on a magnet."}, "notes": ["The coefficients are the independent ones of one domain, in Voigt's notation, with x along a and y in the plane of a and b. e is for a held strain, and d for a free crystal.", "The remaining notes are on the crystal's structure and ground state.", "The gap in r²SCAN+U may be too narrow, but a U on Mo or W can also open a gap in a crystal that is really a metal.", "r²SCAN+U can choose the wrong magnetic order, or give one to a crystal that really has none.", "A U can give moments to a compound with one d electron that really has none, as it does the metal SrVO₃, and VO₂, whose ions really pair."], "caution": "Some of these results are doubtful; see the notes after them.", "structure": {"cell": {"a": 13.123, "b": 9.698, "c": 8.673, "beta": 99.54}, "sites": [["Ba", "4a", -0.0013, 0.0434, -0.0025], ["Mo", "4a", 0.1529, 0.3326, 0.3436], ["Mo", "4a", 0.348, 0.1506, 0.1687], ["P", "4a", 0.0087, 0.4313, 0.0031], ["P", "4a", 0.2207, 0.1146, 0.8079], ["P", "4a", 0.2842, 0.3926, 0.6966], ["O", "4a", 0.0552, 0.3327, 0.1376], ["O", "4a", 0.0812, 0.2284, 0.439], ["O", "4a", 0.0913, 0.4945, 0.9192], ["O", "4a", 0.1135, 0.0629, 0.7481], ["O", "4a", 0.2225, 0.2758, 0.7703], ["O", "4a", 0.2284, 0.4773, 0.2275], ["O", "4a", 0.2327, 0.2062, 0.2717], ["O", "4a", 0.2352, 0.1093, 0.9882], ["O", "4a", 0.2699, 0.3644, 0.5184], ["O", "4a", 0.3095, 0.0498, 0.7436], ["O", "4a", 0.3829, 0.3087, 0.1152], ["O", "4a", 0.3976, 0.394, 0.7585], ["O", "4a", 0.4402, 0.1632, 0.3872], ["O", "4a", 0.4511, 0.046, 0.0705]], "relaxed_in": "r²SCAN+U (U = 2.7 eV on Mo)", "starting_structure": "a calculated one from the Materials Project"}, "values": {"largest_longitudinal_e_C_per_m2": 0.21, "largest_longitudinal_d_pC_per_N": 2.8, "largest_shear_d_pC_per_N": 3.3, "size_of_hydrostatic_d_pC_per_N": 1.7, "largest_longitudinal_g_mV_m_per_N": 26.8, "largest_thickness_coupling_k2_percent": 0.4, "largest_shear_thickness_coupling_k2_percent": 0.5, "largest_clamped_film_e31f_C_per_m2": 0.15, "largest_harvesting_figure_GPa": 0.2, "e_C_per_m2": {"e11": 0.19, "e12": 0.04, "e13": -0.03, "e15": 0.06, "e24": -0.07, "e26": 0.14, "e31": -0.03, "e32": -0.06, "e33": 0.0, "e35": 0.11}, "d_pC_per_N": {"d11": 2.5, "d12": -0.1, "d13": -0.9, "d15": 1.8, "d24": -1.1, "d26": 3.0, "d31": -0.1, "d32": -0.5, "d33": -0.2, "d35": 2.4}, "elastic_constants_GPa": {"C11": 90.5, "C12": 31.4, "C13": 34.9, "C22": 100, "C23": 27.1, "C33": 160, "C44": 31.0, "C55": 48.0, "C66": 41.5, "C15": -1.5, "C25": 1.2, "C35": 21.2, "C46": -11.4}}, "ground_state": {"method": "r²SCAN+U", "program": "dft", "energy_above_hull_meV_per_atom": 0, "magnetic_order": "ferromagnetic", "kind_of_order_is_decided_in_this_method": false}, "notes_on_the_results": {"notes": ["Perturbation theory here doesn't take r²SCAN with spin, so the electronic permittivity, on which k² and g rest in part, is HSE06's. The field's k-mesh was a little too coarse. So HSE06's response is corrected by half of the change that PBEsol+U shows from that mesh to a converged one, since HSE06's electronic permittivity changed by about that share in our tests. Uncorrected, the mean electronic permittivity is 3.58. In our tests HSE06's electronic permittivity was 5% below the measured one in MnO, and 7 to 25% below PBEsol+U's in four oxides.", "The longitudinal e is largest in size along (x, y, z) = (0.95, 0.00, 0.31), at +0.21 C/m². Of that, −0.05 comes from the electrons with the atoms held, and +0.26 from the atoms' shifts, to which the vibration at 121 cm⁻¹ (61% O, 14% Ba, 14% P and 11% Mo, by kinetic energy) gives +0.28.", "A plate's most nearly longitudinal thickness vibration has a coupling k² of up to 0.4%, with the plate's normal along (x, y, z) = (0.99, 0.00, 0.14). Along it, the static permittivity with the cell held is 11.6, and the stiffness against stretching is 92 GPa. A shear thickness vibration's k² is up to 0.5%, with the normal along b. Its motion is along (x, y, z) = (0.84, 0.00, −0.54), with an e of 0.15 C/m² in size and a stiffness at zero field of 48.8 GPa. The static permittivity along that normal is 9.7.", "In a film that its substrate holds in the plane, the transverse coefficient e₃₁,f, which is the charge on its faces for a stretch in the plane, is up to 0.15 C/m² in size, with the film's normal along (x, y, z) = (0.96, 0.00, 0.29). With that normal, e₃₁,f is −0.15 C/m² for a stretch along (x, y, z) = (−0.29, 0.00, 0.96), against −0.04 for one across that. Of the −0.15, −0.07 comes from the electrons with the atoms held, and −0.08 from the atoms' shifts, to which the vibration at 59 cm⁻¹ (47% O, 36% Ba and 12% Mo, by kinetic energy) gives −0.23. The harvesting figure e₃₁,f²/ε is up to 0.2 GPa, with the normal along (x, y, z) = (0.96, 0.00, 0.28), where the film's relative permittivity is 11.8.", "In size, the largest longitudinal d is 2.8 pC/N, along (x, y, z) = (0.96, 0.00, 0.28). The largest voltage coefficient g of a plate with electrodes on its faces, which is d over the free crystal's permittivity, both along its normal, is 26.8 mV m/N, along (x, y, z) = (0.97, 0.00, 0.25). The largest shear coefficient of any cut is 3.3 pC/N in size, with the field along (x, y, z) = (0.40, 0.65, 0.64), and the shear in a plane that contains the field. The hydrostatic coefficient, which is the polarisation that an equal pressure on all sides gives, is 1.7 pC/N in size.", "For comparison, the crystal was relaxed again and calculated wholly in PBEsol, with a U of 4.38 eV on Mo. Its volume there is 0.2% smaller. That gives a largest longitudinal e of 0.21 C/m² and d of 3.2 pC/N. That relaxation, and any run in PBEsol with phonons or Berry phases, count in this record's times, but not in its values.", "The remaining notes are on the crystal's structure and ground state.", "The magnetic order is undecided, since the lowest states are too close to rank with confidence.", "The gap depends on the order: in r²SCAN+U and on the same k-points, another state, with opposed spins and no net moment, has a gap that is 0.20 eV wider."]}, "run_times": {"this_property": ["r²SCAN+U finite-difference Γ-point phonons with their ground state (40 atoms, 30 k-points, spin-polarised): 82 min on 16 vCPUs (AMD EPYC).", "r²SCAN+U single point with Berry-phase polarisation, 50 runs (40 atoms, 4×4×4 k-mesh, spin-polarised): 19 to 28 s each on one H100 GPU, summing to 20 min.", "r²SCAN+U single point with Berry-phase polarisation, 80 runs (40 atoms, 4×4×4 k-mesh, spin-polarised): 3.0 to 7.2 min each on 16 vCPUs, summing to 6.2 h.", "HSE06 single point (40 atoms, 8 k-points, spin-polarised): 5.9 min on 16 vCPUs (AMD EPYC).", "HSE06 DFPT permittivity and Born charges with their ground state (40 atoms, 8 k-points, spin-polarised): 46 min on 32 vCPUs (AMD EPYC).", "PBEsol+U single point, 4 runs (40 atoms, spin-polarised): from 47 s (18 k-points) to 4.6 min (84 k-points) on 4 vCPUs, summing to 8.3 min.", "PBEsol+U search for the lowest filling of the orbitals (40 atoms, 9 k-points, spin-polarised, light settings): 1.9 min on 4 vCPUs (AMD EPYC 9R45).", "PBEsol+U single point with band energies, 2 runs (40 atoms, 84 k-points, bands at 74 k-points, spin-polarised): 2.2 min each on 16 vCPUs (AMD EPYC).", "PBEsol+U single point with band energies, 3 runs (40 atoms, 84 k-points, spin-polarised): from 3.3 min to 7.0 min (both of those: bands at 32 k-points) on 4 vCPUs, summing to 16 min.", "PBEsol+U DFPT permittivity and Born charges with their ground state (40 atoms, 8 k-points, spin-polarised): 24 min on 4 vCPUs (Intel Xeon 6975P-C).", "PBEsol+U DFPT permittivity and Born charges with their ground state (40 atoms, 30 k-points, 48-point k-mesh for the field's response in a reduced basis, spin-polarised): 6.3 min on one H100 GPU.", "PBEsol+U relaxation (40 atoms, 18 k-points, spin-polarised, 9 steps): 2.1 min on 4 vCPUs (Intel Xeon 6975P-C).", "PBEsol+U DFPT Γ-point phonons, permittivity and Born charges with their ground state (40 atoms, 30 k-points, 48-point k-mesh for the field's response in a reduced basis, spin-polarised): 9.2 min on one H100 GPU.", "PBEsol+U single point with Berry-phase polarisation, 9 runs (40 atoms, 4×4×4 k-mesh, spin-polarised): 3.4 to 5.0 min each on 16 vCPUs (AMD EPYC), summing to 37 min.", "Together these used 162 vCPU-hours and 36 min of an H100."]}}